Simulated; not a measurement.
{"formula": "MgCo2O4", "space_group": "Fd-3m", "property": "band gap under pressure", "method": {"name": "r²SCAN+U (U = 2.3 eV on Co), from cells of slightly less and more volume with the shape and atoms relaxed, at 0 K", "program": "dft", "known_error": "In our tests of r²SCAN on nine mostly stiff crystals without moments, the gap's dE/d ln V was on average 1.0 eV from the measured one and its dE/dP 7 meV per GPa, though a soft crystal's error per GPa can be many times that."}, "notes": ["The remaining notes are on the crystal's structure and ground state.", "In a compound of low-spin Fe, Co or Ni without moments, the gap in r²SCAN+U can be too wide as well as too narrow."], "structure": {"origin_choice": 2, "cell": {"a": 8.088}, "sites": [["Mg", "8a", 0.125, 0.125, 0.125], ["Co", "16d", 0.5, 0.5, 0.5], ["O", "32e", 0.2637, 0.2637, 0.2637]], "relaxed_in": "r²SCAN+U (U = 2.3 eV on Co)", "starting_structure": "a calculated one from the Materials Project"}, "values": {"gap_slope_with_pressure_meV_per_GPa": 6.8, "gap_slope_with_log_volume_eV": -1.47, "least_direct_gap_slope_with_log_volume_eV": -1.29, "hydrostatic_bulk_modulus_GPa": 215}, "ground_state": {"method": "r²SCAN+U", "program": "dft", "energy_above_hull_meV_per_atom": 0, "band_gap_eV": 2.83, "magnetic_order": "none"}, "notes_on_the_results": {"notes": ["With 2% less and more volume (steps of 0.02 in ln V), and the shape and atoms relaxed, the pressure changes by +4.49 and −4.11 GPa, which is a bulk modulus of 215 GPa.", "The r²SCAN+U gap changes by +29 meV when squeezed and by −30 meV when stretched, so dE/d ln V is −1.47 eV and dE/dP is 6.8 meV per GPa.", "The least direct gap changes by +26 meV when squeezed and by −26 meV when stretched, so its dE/d ln V is −1.29 eV and its dE/dP is 6.0 meV per GPa."]}, "run_times": {"this_property": ["r²SCAN+U relaxation in a fixed cell, 3 runs (14 atoms, 7×7×7 k-mesh): from 13 s (1 step) to 20 s (3 steps) on 4 vCPUs (AMD EPYC), summing to 52 s.", "r²SCAN+U single point with band energies, 3 runs (14 atoms, 7×7×7 k-mesh, bands at 27 k-points): 12 to 13 s each on 4 vCPUs (AMD EPYC), summing to 37 s.", "Together these used 5.9 vCPU-minutes."]}}